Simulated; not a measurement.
{"material": "amorphous SiO₂/largely crystalline HfO₂ with an oxide layer of 75% Zr and 25% Sn", "family": "dipole layers between amorphous silica and largely crystalline hafnia", "design": {"dopant": "Zr", "codopant": "Sn", "share": 25}, "added_cations_1e14_per_cm2": {"Sn": 1.81, "Zr": 5.44}, "method": "Learned potentials made this structure. NEP89 quenched the two films, and PET-MAD relaxed them, and then, with every mass set to 25 u, melted the middle of the stack at 5000 K, held it at 3200 K for 4.5 ps, cooled it to 1400 K in 9 ps and then to 100 K, and relaxed it. r²SCAN at 500 eV (PAW, Γ point, dipole correction) then relaxed it for up to 12 steps, towards 0.12 eV/Å. Atoms tagged 0 stayed where the potentials put them, and those tagged 2 moved as one body. The undoped stacks' and crystalline oxides' values were calculated beforehand in the DFT code, with the same PAW files. A threshold shift is the vacuum step of a blank, which is the same stack with a layer of HfO₂, less this stack's.", "check_against_measurements": "This method missed its check: for six elements, differences between mean shifts were 0.32 V off, where 0.25 was allowed and predicting no change gives 0.44. That supports a large change's direction, and not its size. The other quantities are unchecked. No measured shift was compared for Sn. No measured shift was compared for Zr.", "limits": "There is no silicon channel, gate metal or fixed charge, and the layer was put at the interface by hand. The potentials have no explicit long-range electrostatics. PET-MAD's energies favour large dipoles more than r²SCAN's do, so it probably exaggerates differences between layers. The slab's free faces can set its gap. The melt's height is fixed by an assumed volume for each oxide, which the added thickness mostly repeats.", "note": "This is one small glass. Its step scatters from glass to glass by 0.6 to 1.2 V, depending on the layer, so only the mean of many is a prediction. A state's shares are as the DFT code divides it among the atoms, and another division would give other shares.", "zero_of_the_shifts": "The blank only adds HfO₂ to HfO₂, which should shift nothing, yet its vacuum step lies 0.26 ± 0.05 V from that of the stack with no layer, for an unknown cause. So the zero of these shifts is unsure by about that much, and those from the blank were mostly more negative than the measured ones. This layer's mean shift is negative from the blank and positive from the stack with no layer, so the calculation doesn't show which way it moves a threshold.", "threshold_shift_of_all_cells_V": {"mean": -0.15, "standard_error": 0.069, "cells": 124, "mean_from_the_stack_with_no_layer": 0.107}, "r2SCAN": {"vacuum_step_hafnia_less_silica_eV": -1.825, "slab_gap_eV": 3.972, "highest_filled_state_shares": {"O": 0.96, "Si": 0.01, "Hf": 0.01, "Zr": 0.01, "Sn": 0.01}, "lowest_empty_state_shares": {"O": 0.54, "Si": 0.02, "Hf": 0.09, "Zr": 0.09, "Sn": 0.26}, "threshold_shift_V": 0.232, "largest_force_left_eV_per_angstrom": 0.078, "dopants": {"Sn": {"effective_coordination_number": 5.3, "oxygen_bond_angstrom": 2.059, "share_of_its_oxygens_on_Si": 0.3, "share_of_its_oxygens_on_Hf": 0.3}, "Zr": {"effective_coordination_number": 4.78, "oxygen_bond_angstrom": 2.047, "share_of_its_oxygens_on_Si": 0.42, "share_of_its_oxygens_on_Hf": 0.33}}, "Si_O_Si_bridges": 42, "oxygens_on_one_Si": 12, "O_O_bonds": 0}, "structure_from_the_learned_potentials": {"cell_angstrom": [10.5, 10.5, 29.0], "elements": "O O O Si O Si O Si O O O Si Si O Si O Si O O Si O O O Si Si O O O Si Si O Si O Si O Si O Si O Si O O Si O Si O O O O Si O O O O O O O O O O Si O Si O Si O O O O O Si O O O O O Hf O Hf Hf Hf Hf O O O O Hf O O Hf O O Hf O O Hf O O Hf O O O Hf O O O O Hf O Hf Hf O O O Hf O Hf O Hf O Hf O O Hf O O O O O O O O O O Hf Hf O Hf O Hf O O Hf O Zr O O O O O Sn O O O Zr O Sn O O O Zr O O O Zr Zr Zr O", "tags": "000101100101110000010110110111000110101010011011010010101100001101010001111121112211212122222212221121112121221222111212111222212112112122122112111111111111111111111111", "positions_angstrom": [[5.747, 2.725, 7.474], [1.735, 3.892, 5.505], [0.318, 4.396, 7.652], [6.218, 3.123, 8.94], [6.294, 5.914, 7.334], [6.869, 2.117, 11.385], [2.498, 4.281, 9.49], [0.259, 4.372, 6.024], [9.318, 0.576, 5.243], [7.89, 0.96, 11.822], [5.131, 6.697, 5.238], [10.5, 8.319, 11.7], [1.078, 4.911, 9.012], [3.273, 5.646, 14.362], [8.843, 1.992, 5.904], [10.344, 5.91, 5.621], [7.461, 5.685, 8.436], [9.013, 8.357, 5.883], [1.593, 8.544, 7.607], [6.088, 7.959, 13.341], [6.5, 4.325, 5.283], [4.422, 6.134, 10.455], [9.458, 9.535, 11.832], [5.953, 2.95, 5.885], [1.527, 7.956, 9.093], [4.484, 8.102, 13.386], [3.918, 0.04, 8.47], [0.114, 4.875, 10.339], [0.548, 5.513, 11.786], [4.151, 8.94, 8.841], [9.634, 3.344, 5.414], [9.035, 6.769, 6.085], [1.346, 0.962, 8.276], [3.794, 4.581, 10.451], [4.088, 2.609, 14.486], [6.416, 5.857, 5.704], [0.338, 8.304, 10.104], [2.049, 9.017, 6.125], [6.59, 1.828, 9.81], [10.226, 0.905, 8.307], [7.057, 6.483, 9.748], [4.352, 7.884, 7.577], [3.193, 3.701, 6.233], [1.488, 6.419, 8.714], [5.721, 7.104, 10.419], [0.735, 9.336, 5.267], [2.892, 8.498, 9.768], [7.479, 3.626, 11.536], [9.304, 1.963, 7.473], [5.574, 2.603, 13.872], [8.743, 6.346, 7.658], [9.842, 10.011, 7.58], [10.275, 1.621, 12.38], [4.4, 3.028, 5.32], [6.372, 7.169, 11.918], [3.531, 5.275, 6.714], [5.009, 3.831, 9.707], [6.014, 4.179, 13.793], [7.236, 1.981, 5.568], [2.794, 10.474, 6.232], [9.833, 9.723, 5.98], [7.792, 6.409, 5.13], [9.429, 0.63, 11.44], [9.358, 6.177, 16.543], [3.943, 6.858, 6.34], [9.78, 0.878, 9.864], [7.516, 4.09, 8.753], [1.976, 6.278, 11.792], [2.828, 7.73, 5.527], [3.059, 2.506, 7.355], [2.815, 0.906, 7.585], [5.578, 1.994, 12.346], [1.802, 0.404, 19.792], [4.049, 2.892, 18.225], [9.681, 3.076, 16.264], [0.895, 9.812, 16.971], [0.456, 5.602, 23.44], [0.76, 4.356, 12.919], [8.963, 4.401, 17.527], [0.472, 1.999, 19.68], [2.208, 8.266, 22.335], [7.455, 5.603, 23.44], [8.786, 5.536, 19.339], [9.558, 1.053, 18.434], [7.457, 6.855, 21.856], [7.46, 2.999, 18.202], [9.206, 8.266, 22.338], [5.714, 2.614, 20.134], [7.454, 4.131, 22.052], [5.703, 3.015, 22.342], [0.455, 9.381, 22.052], [9.204, 4.455, 23.867], [7.457, 0.35, 23.446], [7.454, 1.604, 21.864], [6.995, 5.194, 17.138], [0.456, 0.349, 23.446], [5.71, 9.703, 23.867], [2.206, 4.452, 23.869], [2.272, 4.156, 18.19], [2.288, 2.901, 20.207], [7.458, 9.384, 22.049], [5.556, 8.077, 20.092], [7.443, 6.938, 19.794], [8.852, 8.601, 15.724], [5.701, 1.647, 23.818], [4.142, 5.382, 17.945], [2.204, 6.895, 23.807], [0.197, 6.328, 19.763], [5.706, 6.898, 23.81], [3.954, 5.602, 23.438], [5.727, 4.098, 18.46], [3.952, 4.129, 22.05], [9.204, 9.701, 23.87], [9.207, 1.645, 23.818], [2.084, 9.289, 18.63], [9.467, 0.858, 15.012], [5.58, 9.207, 18.064], [2.203, 1.642, 23.82], [0.067, 1.222, 16.711], [5.703, 4.457, 23.864], [3.776, 1.527, 19.679], [5.806, 5.508, 19.853], [6.521, 0.055, 19.198], [2.204, 3.012, 22.345], [0.455, 6.854, 21.854], [3.956, 6.855, 21.854], [2.208, 9.7, 23.865], [6.414, 9.955, 16.458], [9.208, 6.896, 23.812], [1.437, 2.226, 17.796], [2.342, 8.117, 20.261], [0.455, 1.602, 21.863], [2.204, 5.581, 19.73], [1.358, 2.653, 14.744], [9.204, 3.014, 22.344], [3.93, 6.699, 19.71], [3.953, 1.603, 21.862], [5.708, 8.266, 22.336], [0.25, 4.299, 18.748], [3.958, 0.35, 23.445], [3.96, 9.382, 22.051], [9.196, 2.699, 20.335], [7.564, 1.623, 19.648], [0.456, 4.129, 22.052], [0.116, 7.855, 16.324], [1.952, 7.725, 15.3], [6.807, 9.358, 13.556], [3.889, 10.402, 18.474], [6.939, 6.829, 14.201], [0.634, 7.614, 18.273], [3.48, 6.544, 16.296], [9.951, 6.758, 12.095], [5.415, 8.584, 9.814], [3.53, 4.0, 11.917], [7.357, 7.031, 16.224], [9.228, 7.844, 20.279], [2.686, 3.795, 13.725], [7.246, 7.918, 18.07], [5.297, 7.399, 16.229], [1.226, 8.668, 12.688], [2.644, 7.418, 13.33], [6.674, 1.749, 14.706], [1.879, 5.398, 16.727], [3.585, 7.931, 18.022], [7.418, 5.107, 12.874], [10.031, 2.779, 14.018], [7.57, 10.485, 14.985], [8.84, 4.418, 13.912]]}, "structure_after_r2SCAN": {"cell_angstrom": [10.5, 10.5, 29.0], "elements": "O O O Si O Si O Si O O O Si Si O Si O Si O O Si O O O Si Si O O O Si Si O Si O Si O Si O Si O Si O O Si O Si O O O O Si O O O O O O O O O O Si O Si O Si O O O O O Si O O O O O Hf O Hf Hf Hf Hf O O O O Hf O O Hf O O Hf O O Hf O O Hf O O O Hf O O O O Hf O Hf Hf O O O Hf O Hf O Hf O Hf O O Hf O O O O O O O O O O Hf Hf O Hf O Hf O O Hf O Zr O O O O O Sn O O O Zr O Sn O O O Zr O O O Zr Zr Zr O", "tags": "000101100101110000010110110111000110101010011011010010101100001101010001111121112211212122222212221121112121221222111212111222212112112122122112111111111111111111111111", "positions_angstrom": [[5.747, 2.725, 7.474], [1.735, 3.892, 5.505], [0.318, 4.396, 7.652], [6.205, 3.136, 8.941], [6.294, 5.914, 7.334], [6.835, 2.206, 11.407], [2.474, 4.316, 9.471], [0.259, 4.372, 6.024], [9.318, 0.576, 5.243], [7.925, 1.135, 11.901], [5.131, 6.697, 5.238], [10.468, 8.443, 11.674], [1.044, 4.936, 9.018], [3.225, 5.775, 14.334], [8.843, 1.992, 5.904], [10.344, 5.91, 5.621], [7.461, 5.685, 8.436], [9.013, 8.357, 5.883], [1.593, 8.544, 7.607], [6.043, 8.068, 13.284], [6.5, 4.325, 5.283], [4.41, 6.163, 10.399], [9.426, 9.658, 11.834], [5.953, 2.95, 5.885], [1.514, 7.994, 9.102], [4.445, 8.237, 13.337], [3.918, 0.04, 8.47], [0.088, 4.919, 10.353], [0.516, 5.636, 11.765], [4.149, 8.947, 8.829], [9.634, 3.344, 5.414], [9.035, 6.769, 6.085], [1.346, 0.962, 8.276], [3.772, 4.615, 10.421], [3.999, 2.702, 14.451], [6.416, 5.857, 5.704], [0.33, 8.433, 10.086], [2.049, 9.017, 6.125], [6.577, 1.858, 9.841], [10.226, 0.905, 8.307], [7.056, 6.486, 9.749], [4.352, 7.884, 7.577], [3.193, 3.701, 6.233], [1.416, 6.456, 8.746], [5.711, 7.124, 10.381], [0.735, 9.336, 5.267], [2.898, 8.5, 9.766], [7.379, 3.739, 11.523], [9.304, 1.963, 7.473], [5.498, 2.69, 13.867], [8.743, 6.346, 7.658], [9.842, 10.011, 7.58], [10.323, 1.746, 12.358], [4.4, 3.028, 5.32], [6.319, 7.212, 11.895], [3.531, 5.275, 6.714], [4.983, 3.844, 9.686], [5.954, 4.263, 13.824], [7.236, 1.981, 5.568], [2.794, 10.474, 6.232], [9.833, 9.723, 5.98], [7.792, 6.409, 5.13], [9.443, 0.754, 11.449], [9.273, 6.342, 16.526], [3.943, 6.858, 6.34], [9.769, 0.941, 9.862], [7.516, 4.09, 8.753], [1.946, 6.396, 11.756], [2.828, 7.73, 5.527], [3.059, 2.506, 7.355], [2.815, 0.906, 7.585], [5.536, 2.067, 12.349], [1.713, 0.566, 19.742], [3.956, 3.064, 18.194], [9.599, 3.233, 16.224], [0.812, 9.96, 16.933], [0.352, 5.751, 23.405], [0.726, 4.514, 12.936], [8.881, 4.564, 17.485], [0.378, 2.146, 19.642], [2.103, 8.416, 22.3], [7.351, 5.752, 23.405], [8.691, 5.698, 19.307], [9.476, 1.215, 18.389], [7.352, 7.004, 21.821], [7.377, 3.177, 18.181], [9.101, 8.415, 22.303], [5.616, 2.76, 20.093], [7.349, 4.28, 22.017], [5.598, 3.164, 22.307], [0.35, 9.531, 22.017], [9.1, 4.604, 23.832], [7.352, 0.5, 23.411], [7.349, 1.754, 21.829], [6.906, 5.374, 17.119], [0.351, 0.499, 23.411], [5.606, 9.853, 23.832], [2.101, 4.602, 23.834], [2.18, 4.316, 18.149], [2.188, 3.061, 20.168], [7.354, 9.533, 22.014], [5.461, 8.24, 20.052], [7.352, 7.098, 19.76], [8.778, 8.738, 15.657], [5.596, 1.796, 23.783], [4.056, 5.556, 17.92], [2.099, 7.044, 23.772], [0.104, 6.49, 19.723], [5.601, 7.047, 23.775], [3.85, 5.752, 23.403], [5.641, 4.275, 18.432], [3.848, 4.279, 22.015], [9.099, 9.851, 23.835], [9.103, 1.794, 23.783], [2.003, 9.45, 18.589], [9.4, 1.011, 14.974], [5.512, 9.376, 18.002], [2.098, 1.792, 23.786], [-0.004, 1.378, 16.666], [5.598, 4.606, 23.829], [3.685, 1.699, 19.644], [5.712, 5.663, 19.837], [6.489, 0.214, 19.092], [2.099, 3.162, 22.31], [0.351, 7.004, 21.82], [3.851, 7.004, 21.819], [2.104, 9.85, 23.83], [6.368, 10.031, 16.363], [9.103, 7.045, 23.777], [1.345, 2.394, 17.761], [2.245, 8.281, 20.223], [0.351, 1.752, 21.828], [2.111, 5.746, 19.685], [1.296, 2.798, 14.745], [9.099, 3.164, 22.308], [3.834, 6.869, 19.674], [3.848, 1.753, 21.828], [5.604, 8.416, 22.3], [0.159, 4.48, 18.7], [3.853, 0.499, 23.41], [3.856, 9.532, 22.016], [9.106, 2.862, 20.298], [7.48, 1.793, 19.607], [0.351, 4.279, 22.018], [0.042, 8.009, 16.277], [1.894, 7.861, 15.264], [6.79, 9.459, 13.445], [3.82, 10.561, 18.471], [6.856, 6.95, 14.185], [0.547, 7.764, 18.233], [3.404, 6.697, 16.259], [9.926, 6.884, 12.044], [5.426, 8.605, 9.787], [3.495, 4.08, 11.903], [7.271, 7.202, 16.2], [9.126, 8.01, 20.243], [2.634, 3.926, 13.705], [7.16, 8.081, 18.042], [5.208, 7.55, 16.194], [1.185, 8.788, 12.674], [2.605, 7.547, 13.294], [6.577, 1.831, 14.712], [1.816, 5.532, 16.665], [3.488, 8.091, 17.979], [7.322, 5.211, 12.86], [9.988, 2.928, 13.98], [7.533, 10.587, 14.894], [8.796, 4.564, 13.852]]}, "run_times": ["melt and quench of 2 cells with the learned potential PET-MAD, 64 runs (168 atoms): 4,384 to 7,392 s each on 4 vCPUs (AMD EPYC).", "r²SCAN relaxation, 128 runs (168 atoms): 112 to 1,447 s each on 16 vCPUs (AMD EPYC, Intel Xeon).", "HSE06 single point, 4 runs (168 atoms): 461 to 690 s each on 16 vCPUs (AMD EPYC, Intel Xeon)."]}